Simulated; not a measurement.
{"formula": "Sr3Ga3Ge2TaO14", "space_group": "P321", "property": "Raman spectrum", "method": {"name": "harmonic modes at Γ, from force constants, Born charges and Raman tensors by perturbation theory in r²SCAN, with Placzek's formula for a powder's areas at 532 nm and 300 K, off resonance", "program": "The DFT code, with our own scripts for the modes, their symmetries and their areas", "known_error": "In our tests on 40 insulators, half of 110 measured Raman lines were met within 1.4%, and nine in ten within 7%; the line of largest area was the one that is measured strongest in 8 of 10 crystals (whose spectra we took from memory), and no efficiency was set against a measured one."}, "notes": ["Strongest means of largest area. Widths aren't calculated, and a narrow line may stand taller.", "Only a few kinds of bond are examined in naming a mode's motion, so it may also stretch others.", "Polar modes are given at their transverse frequencies, with only the Raman area that is scattered within about 15 cm⁻¹ of those. Their longitudinal and oblique waves scatter at other frequencies, and are left out of the lines, the total and the shares.", "The values leave out spin–orbit coupling.", "The remaining notes are on the crystal's structure and ground state.", "In a wide-gap oxide of Ti, V, Nb, Ta, Mo or W, the gap in r²SCAN is typically 0 to 15% below the measured edge of absorption, by our tests."], "caution": "Some of these results are doubtful; see the notes after them.", "values": {"lines_allowed_by_symmetry": 32, "strongest_line_cm-1": 520, "strongest_line_percent_of_area": 20, "strongest_line_efficiency_1e-9_per_cm_per_sr": 49, "total_efficiency_1e-9_per_cm_per_sr": 250, "lines": [{"frequency_cm-1": 96, "symmetry": "E", "area_percent_of_strongest": 6, "kinetic_energy_and_motion": "Sr 68%, Ta 23%"}, {"frequency_cm-1": 103, "symmetry": "E", "area_percent_of_strongest": 6, "kinetic_energy_and_motion": "Ga 47%, O 20%, Ge 16%"}, {"frequency_cm-1": 119, "symmetry": "E", "area_percent_of_strongest": 9, "kinetic_energy_and_motion": "Sr 83%"}, {"frequency_cm-1": 124, "symmetry": "A1", "area_percent_of_strongest": 4, "kinetic_energy_and_motion": "Sr 74%"}, {"frequency_cm-1": 128, "symmetry": "E", "area_percent_of_strongest": 4, "kinetic_energy_and_motion": "Sr 30%, Ge 27%, O 23%"}, {"frequency_cm-1": 157, "symmetry": "E", "area_percent_of_strongest": 9, "kinetic_energy_and_motion": "O 35%, Sr 26%, Ta 21%"}, {"frequency_cm-1": 164, "symmetry": "A1", "area_percent_of_strongest": 11, "kinetic_energy_and_motion": "Ge 58%, O 33%"}, {"frequency_cm-1": 173, "symmetry": "E", "area_percent_of_strongest": 5, "kinetic_energy_and_motion": "O 37%, Sr 32%, Ge 16%"}, {"frequency_cm-1": 185, "symmetry": "E", "area_percent_of_strongest": 9, "kinetic_energy_and_motion": "O 53%, Sr 18%, Ga 16%"}, {"frequency_cm-1": 193, "symmetry": "A1", "area_percent_of_strongest": "<1", "kinetic_energy_and_motion": "Ga 45%, O 34%, Sr 19%"}, {"frequency_cm-1": 218, "symmetry": "E", "area_percent_of_strongest": 2, "kinetic_energy_and_motion": "Ga 57%, O 33%"}, {"frequency_cm-1": 229, "symmetry": "A1", "area_percent_of_strongest": 12, "kinetic_energy_and_motion": "O 93%"}, {"frequency_cm-1": 242, "symmetry": "E", "area_percent_of_strongest": 17, "kinetic_energy_and_motion": "O 75%, Ga 22%"}, {"frequency_cm-1": 269, "symmetry": "E", "area_percent_of_strongest": 10, "kinetic_energy_and_motion": "O 78%"}, {"frequency_cm-1": 285, "symmetry": "E", "area_percent_of_strongest": 10, "kinetic_energy_and_motion": "O 66%"}, {"frequency_cm-1": 291, "symmetry": "E", "area_percent_of_strongest": 23, "kinetic_energy_and_motion": "O 82%"}, {"frequency_cm-1": 334, "symmetry": "E", "area_percent_of_strongest": 6, "kinetic_energy_and_motion": "O 75%, Ge 20%"}, {"frequency_cm-1": 341, "symmetry": "A1", "area_percent_of_strongest": 29, "kinetic_energy_and_motion": "O 73%, Ga 25%"}, {"frequency_cm-1": 368, "symmetry": "E", "area_percent_of_strongest": 9, "kinetic_energy_and_motion": "O 83%"}, {"frequency_cm-1": 447, "symmetry": "E", "area_percent_of_strongest": 11, "kinetic_energy_and_motion": "O 93%"}, {"frequency_cm-1": 484, "symmetry": "E", "area_percent_of_strongest": "<1", "kinetic_energy_and_motion": "O 80%"}, {"frequency_cm-1": 500, "symmetry": "E", "area_percent_of_strongest": 1, "kinetic_energy_and_motion": "O 81%"}, {"frequency_cm-1": 520, "symmetry": "A1", "area_percent_of_strongest": 100, "kinetic_energy_and_motion": "O 81%"}, {"frequency_cm-1": 544, "symmetry": "E", "area_percent_of_strongest": "<1", "kinetic_energy_and_motion": "O 83%"}, {"frequency_cm-1": 554, "symmetry": "A1", "area_percent_of_strongest": 91, "kinetic_energy_and_motion": "O 99%"}, {"frequency_cm-1": 632, "symmetry": "E", "area_percent_of_strongest": "<1", "kinetic_energy_and_motion": "O 95%; stretches Ga–O"}, {"frequency_cm-1": 679, "symmetry": "E", "area_percent_of_strongest": 21, "kinetic_energy_and_motion": "O 91%; stretches Ga–O"}, {"frequency_cm-1": 735, "symmetry": "E", "area_percent_of_strongest": 5, "kinetic_energy_and_motion": "O 89%; stretches Ge–O"}, {"frequency_cm-1": 789, "symmetry": "A1", "area_percent_of_strongest": 70, "kinetic_energy_and_motion": "O 91%; stretches Ge–O"}, {"frequency_cm-1": 795, "symmetry": "E", "area_percent_of_strongest": 3, "kinetic_energy_and_motion": "O 90%; stretches Ge–O and Ga–O"}, {"frequency_cm-1": 795, "symmetry": "A1", "area_percent_of_strongest": 12, "kinetic_energy_and_motion": "O 95%"}, {"frequency_cm-1": 831, "symmetry": "A1", "area_percent_of_strongest": 12, "kinetic_energy_and_motion": "O 93%; stretches Ge–O and Ga–O"}], "optical_modes_by_where_symmetry_allows_them": {"Raman": "10A1", "infrared": "12A2", "Raman and infrared": "22E"}, "mean_electronic_permittivity": 3.37}, "structure": {"cell": {"a": 8.395, "c": 5.118}, "sites": [["Sr", "3e", 0.4248, 0, 0], ["Ga", "3f", 0.7516, 0, 0.5], ["Ge", "2d", "1/3", "2/3", 0.4688], ["Ta", "1a", 0, 0, 0], ["O", "2d", "1/3", "2/3", 0.8038], ["O", "6g", 0.0905, 0.2183, 0.7674], ["O", "6g", 0.1589, 0.6951, 0.3204]], "relaxed_in": "r²SCAN", "starting_structure": "a calculated one from the Materials Cloud three-dimensional crystals database, as copied in the data set Massive Atomic Diversity"}, "ground_state": {"method": "r²SCAN", "program": "dft", "energy_above_hull_meV_per_atom": 0, "magnetic_order": "none"}, "notes_on_the_results": {"notes": ["The line at 554 cm⁻¹ is 91% as strong as the strongest, so a small error could make them change places.", "In the vibration at 520 cm⁻¹, with the largest move of an atom taken as 0.1 Å, the first-order changes of length include −0.01 to +0.05 Å for Ge–O (1.71 to 1.77 Å long, and changing most at 1.77), −0.01 to +0.07 Å for Ga–O (1.83 to 1.87 Å long, and changing most at 1.87) and −0.07 to +0.01 Å for Sr–O (2.51 to 2.92 Å long, and changing most at 2.57).", "For the three strongest lines, the sites with at least 15% of the kinetic energy are: O3 (79%) in the A1 line at 520 cm⁻¹; O2 (98%) in the A1 line at 554 cm⁻¹; O1 (60%) and O2 (28%) in the A1 line at 789 cm⁻¹. An element's sites are numbered in the structure's order.", "A separate calculation of its harmonic spectrum, by frozen waves, found no imaginary mode at its own wavevectors."]}, "run_times": {"this_property": ["r²SCAN DFPT Γ-point phonons, permittivity and Born charges with their ground state (23 atoms, 36 k-points, further k-points of its own for the field's response): 76 s on 16 vCPUs (AMD EPYC).", "r²SCAN DFPT Raman tensors and χ⁽²⁾ with their ground state (23 atoms, 12 k-points, 36-point k-mesh for the density and further k-points of its own for the field's response): 2.0 min on 16 vCPUs (AMD EPYC).", "Together these used 52 vCPU-minutes."]}}